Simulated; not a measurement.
{"material": "amorphous Sb₂₄Ge₁₈S₅₈", "family": "selector and phase-change alloys", "design": {"base": "S", "second": "Sb", "second_percent": 24, "third": "Ge", "third_percent": 18, "fourth": null, "fourth_percent": 0}, "nominal_atomic_percent": {"Ge": 18.0, "S": 58.0, "Sb": 24.0}, "method": "One cell of this glass, which learned potentials quenched from the melt and DFT then relaxed. One cell's values scatter about the glass's. The melts were cooled under a load, which was chosen to bring six trial glasses near their measured densities. So fast a quench leaves more disorder than a real glass has, and the composition may really crystallise or unmix. VASP then calculated the cells in r²SCAN+rVV10 at one k-point, without spin. A learned potential proposes how the ions follow a strain or a field, and directions in which it slides are pinned. That can leave one cell's modulus a fifth too high. The moduli are Voigt's averages, an upper bound. Neighbours are counted within 0.4 Å of the sum of their covalent radii but not across four-membered rings, and their means are over the atoms. The mean bond length averages each kind of bond's median. The formation energy is from the elements' crystals and molecules, with no correction. The electrons' responses are plain r²SCAN's. The spectrum is of independent electrons on a finer mesh, with the empty bands raised by HSE06's shift. Tauc's line is fitted where α is 100,000 to 400,000 per cm. The index is at 1550 nm, from that spectrum alone. The index leaves out the defects' absorption, below the Tauc gap or under 0.25 eV in r²SCAN. A nearly gapless cell's index can be a fifth from the others'.", "check_against_measurements": {"summary": "Against measurements on chalcogenide films and glasses, this method's mean error, and its root-mean-square error in a change, were: density 3% low and 4% (32 cases, and 1 with no value); Young's modulus 14% low and 20% (32 cases); index 7% high and 11% (18 cases); dielectric constant κ 4% high and 24% (8 cases, and 2 with no value); Tauc gap 22% low and 29% (27 cases). Over amorphous materials of all sorts, they were 1% high and 2% for 50 bond lengths, and 1% high and 13% for 53 coordination numbers. Between like materials the Tauc gap did no better than predicting no change. There were too few cases to judge dielectric constant κ. No formation energy or thermal conductivity was compared.", "properties": {"density": {"bar": "met", "least_change_taken_as_resolved": "10%"}, "Young's modulus": {"bar": "missed, with an error in a change of 20%, against a bar of 13% and 44% for predicting no change", "least_change_taken_as_resolved": "22%"}, "refractive index": {"bar": "missed, with an error in a change of 11%, against a bar of 3.5% and 22% for predicting no change", "least_change_taken_as_resolved": "13%"}, "mean bond length": {"bar": "missed, with an error in a change of 2.7% among films, against a bar of 2% and 22% for predicting no change", "least_change_taken_as_resolved": "4%"}, "mean coordination number": {"bar": "missed, with an error in a change of 13% (15% among films), against a bar of 10% and 69% for predicting no change", "least_change_taken_as_resolved": "17%"}}, "failed": {"Tauc gap, between like materials": "an error in a change of 29%, against a bar of 9% and 24% for predicting no change"}}, "atoms_in_the_cell": {"Ge": 18, "S": 58, "Sb": 24}, "density_g_per_cm3": 3.582, "youngs_modulus_gpa": 17.473, "mean_coordination": 2.6, "mean_bond_length_angstrom": 2.394, "formation_energy_ev_per_atom": -0.225, "static_dielectric_constant": 12.099, "refractive_index": 2.614, "tauc_gap_ev": 1.541, "bulk_modulus_gpa": 13.468, "shear_modulus_gpa": 6.805, "electronic_dielectric_constant": 6.608, "hse06_gap_between_levels_at_gamma_ev": 1.566, "failures": [], "structure_from_the_learned_potential": {"cubic_cell_side_angstrom": 14.046, "positions_angstrom": {"Ge": [[10.687, 11.689, 12.556], [0.436, 0.038, 8.32], [7.954, 2.546, 8.851], [0.663, 2.696, 12.615], [13.674, 0.213, 5.018], [10.431, 4.536, 7.127], [9.836, 6.847, 13.75], [13.099, 2.244, 6.295], [1.525, 3.069, 4.249], [9.12, 11.291, 9.451], [5.093, 5.437, 9.47], [0.932, 8.139, 9.298], [0.8, 9.229, 1.868], [2.193, 13.845, 11.449], [9.49, 10.86, 6.032], [4.574, 13.241, 13.925], [11.35, 9.65, 1.485], [12.784, 0.29, 11.254]], "S": [[12.546, 13.5, 9.219], [5.896, 3.394, 10.018], [2.094, 8.066, 3.268], [10.944, 10.704, 10.593], [13.998, 7.124, 5.848], [5.053, 1.712, 3.005], [1.855, 10.948, 1.004], [3.841, 12.448, 11.969], [0.292, 13.278, 12.471], [8.27, 4.473, 7.568], [0.309, 7.85, 0.23], [8.748, 11.773, 13.651], [0.004, 1.964, 0.567], [2.96, 5.733, 10.112], [10.952, 5.307, 12.643], [3.099, 8.966, 6.74], [10.254, 0.754, 3.925], [13.767, 7.719, 11.1], [7.897, 5.977, 0.487], [3.067, 3.42, 5.801], [9.377, 8.381, 12.232], [8.152, 4.024, 3.666], [10.996, 2.391, 6.965], [12.3, 10.821, 13.822], [11.183, 7.393, 1.385], [10.65, 5.813, 5.305], [6.346, 1.857, 6.068], [9.071, 9.687, 7.881], [3.245, 8.631, 12.384], [5.639, 11.611, 0.927], [9.561, 2.771, 10.459], [5.983, 0.9, 13.678], [2.238, 13.288, 9.304], [6.182, 6.716, 10.936], [7.795, 8.996, 1.448], [2.885, 0.126, 0.944], [2.152, 4.249, 2.469], [13.032, 2.49, 11.169], [13.908, 9.8, 8.25], [2.609, 1.971, 11.732], [10.478, 2.933, 0.919], [1.052, 4.822, 13.067], [5.332, 6.034, 7.337], [6.233, 9.748, 4.094], [0.575, 2.226, 7.942], [11.437, 11.935, 6.277], [7.188, 11.261, 10.5], [4.467, 12.604, 5.121], [13.008, 9.745, 3.046], [10.865, 13.937, 12.337], [11.693, 5.766, 8.537], [0.718, 12.93, 6.45], [5.494, 13.11, 8.358], [9.254, 13.392, 8.749], [9.754, 9.273, 4.488], [7.903, 12.312, 5.571], [1.268, 0.921, 3.675], [13.604, 3.911, 4.908]], "Sb": [[4.356, 0.493, 6.665], [7.187, 13.886, 9.932], [5.687, 7.34, 4.057], [6.744, 4.64, 12.249], [4.149, 2.247, 0.773], [8.32, 6.461, 2.957], [3.166, 6.471, 6.189], [9.141, 10.739, 2.525], [5.909, 10.996, 6.29], [11.681, 7.517, 6.772], [4.037, 7.749, 1.683], [3.488, 8.289, 10.024], [7.462, 9.691, 13.111], [11.717, 12.715, 3.971], [8.062, 2.872, 1.5], [3.988, 10.522, 2.484], [9.262, 5.164, 10.841], [1.071, 5.819, 8.038], [14.031, 4.351, 1.187], [0.89, 9.407, 12.492], [0.841, 9.523, 6.016], [8.218, 0.184, 2.493], [5.373, 3.557, 4.583], [10.823, 0.583, 1.357]]}}, "structure_relaxed_by_dft": {"cubic_cell_side_angstrom": 14.133, "positions_angstrom": {"Ge": [[10.618, 11.668, 12.718], [0.436, 0.082, 8.392], [8.146, 2.618, 8.73], [0.587, 2.659, 12.893], [13.859, 0.215, 4.829], [10.6, 4.584, 7.015], [9.869, 6.753, 13.82], [13.312, 2.215, 6.236], [1.74, 3.23, 4.391], [9.191, 11.454, 9.52], [5.13, 5.506, 9.474], [0.903, 8.173, 9.334], [0.739, 9.179, 1.897], [2.132, 13.931, 11.59], [9.574, 10.843, 6.093], [4.524, 13.368, 14.068], [11.287, 9.586, 1.539], [12.815, 0.194, 11.406]], "S": [[12.662, 13.538, 9.345], [6.01, 3.473, 9.952], [2.07, 8.107, 3.287], [10.91, 10.704, 10.738], [0.024, 7.24, 5.892], [5.204, 1.883, 3.039], [1.707, 10.959, 1.011], [3.769, 12.528, 12.137], [0.249, 13.319, 12.645], [8.429, 4.589, 7.499], [0.232, 7.832, 0.223], [8.702, 11.678, 13.822], [0.02, 2.021, 0.821], [3.003, 5.748, 10.133], [11.048, 5.327, 12.626], [3.196, 9.116, 6.763], [10.426, 0.49, 3.886], [13.857, 7.684, 11.141], [8.075, 5.625, 0.511], [3.255, 3.668, 5.963], [9.267, 8.295, 12.366], [8.246, 4.1, 3.721], [11.13, 2.451, 6.788], [12.25, 10.79, 13.983], [11.193, 7.325, 1.372], [10.834, 5.902, 5.222], [6.429, 1.984, 6.125], [9.132, 9.782, 8.01], [3.21, 8.706, 12.437], [5.575, 11.703, 0.938], [9.675, 2.833, 10.424], [5.922, 0.948, 13.754], [2.249, 13.463, 9.43], [6.234, 6.775, 10.961], [7.062, 8.728, 1.259], [2.897, 0.173, 1.089], [2.318, 4.388, 2.551], [13.045, 2.412, 11.439], [14.062, 9.904, 8.306], [2.533, 1.963, 11.99], [10.458, 2.913, 0.981], [0.965, 4.816, 13.247], [5.412, 6.202, 7.382], [6.234, 10.042, 4.009], [0.506, 2.279, 8.087], [11.607, 11.758, 6.064], [7.23, 11.56, 10.525], [4.65, 12.844, 5.038], [12.977, 9.566, 3.088], [10.839, 13.917, 12.419], [11.822, 5.821, 8.464], [0.646, 13.057, 6.527], [5.54, 13.306, 8.28], [9.379, 13.527, 8.742], [9.593, 9.165, 4.626], [8.092, 12.421, 5.632], [1.756, 1.063, 4.041], [13.854, 4.003, 4.958]], "Sb": [[4.398, 0.614, 6.602], [7.259, 14.04, 9.87], [5.718, 7.609, 4.179], [6.832, 4.649, 12.174], [4.146, 2.305, 0.831], [8.239, 6.581, 2.863], [3.263, 6.584, 6.171], [9.217, 10.782, 2.717], [6.009, 11.206, 6.261], [11.778, 7.611, 6.731], [4.255, 7.944, 1.728], [3.468, 8.298, 10.083], [7.294, 9.61, 13.19], [11.739, 12.356, 3.687], [8.053, 2.788, 1.632], [3.879, 10.68, 2.499], [9.383, 5.226, 10.8], [1.085, 5.916, 7.945], [0.082, 4.443, 1.384], [0.825, 9.411, 12.571], [0.925, 9.643, 6.058], [8.33, 0.057, 2.582], [5.565, 3.734, 4.635], [10.881, 0.567, 1.333]]}}, "run_times": ["melt and quench on a learned NEP in LAMMPS, and an anneal on PET-MAD-S 1.6, 6 runs (100 atoms): 1,544 to 1,583 s each on 4 vCPUs (AMD EPYC).", "r²SCAN+rVV10 relaxation in VASP, 6 runs (100 atoms): 411 to 2,154 s each on 16 vCPUs (AMD EPYC).", "r²SCAN response to a field in VASP, 4 runs (100 atoms): 1,035 to 2,242 s each on 16 vCPUs (AMD EPYC).", "r²SCAN+rVV10 force constants in VASP, 4 runs (100 atoms): 276 to 727 s each on 16 vCPUs (AMD EPYC, Intel Xeon).", "r²SCAN+rVV10 elastic constants in VASP, 6 runs (100 atoms): 569 to 1,158 s each on 16 vCPUs (AMD EPYC, Intel Xeon).", "HSE06 levels in VASP, 4 runs (100 atoms): 128 to 219 s each on 16 vCPUs (AMD EPYC, Intel Xeon).", "r²SCAN optical spectrum in VASP, 4 runs (100 atoms): 382 to 724 s each on 16 vCPUs (AMD EPYC)."]}